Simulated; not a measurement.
{"formula": "Pd8Pt2Sb", "space_group": "C2/m", "property": "relaxed structure and formation energy", "method": {"name": "r²SCAN", "program": "dft", "known_error": "On alloys and other crystals with few anions or none in our tests, it missed measured formation enthalpies by 0.05 eV per atom and volumes by 1.5% on average. Its competing phases and elements may have used any of our builds. Put on one zero, their energies agreed within 0.13 meV per atom in nine of ten, but about one magnetic run in fifty ended in another state."}, "notes": ["A learned potential took the relaxation's first steps, and DFT finished it. No distortion of lower symmetry was looked for, except any that an order of spins or orbitals brings, so the crystal may be unstable against one.", "The values with spin–orbit coupling rest on a further run, with no atom moved. All the others leave it out.", "The hull is built from a list of measured and predicted phases of these elements, in the same method. Most of those were relaxed by a learned potential and then loosely by DFT, which in a few left the potential's cell as it was.", "In our tests the cohesive energies of 22 transition metals missed by 0.4 eV per atom on average, and a compound carries its elements' errors in proportion.", "The states at the Fermi level are averaged over about 0.1 eV.", "A label such as Pd1 counts that element's sites, in the structure's order.", "The formation energy is relative to fcc Pd (ferromagnetic in r²SCAN, unlike the real metal; the moments lower that metal by about 10 meV per Pd atom), fcc Pt and rhombohedral Sb.", "Our list of phases has no other structure of this formula, so none was compared."], "values": {"formation_energy_eV_per_atom": -0.181, "energy_above_hull_meV_per_atom": 7, "cohesive_energy_eV_per_atom": 4.43, "band_gap_eV": 0.0, "states_at_fermi_level_per_eV_per_atom": 1.01, "unenhanced_sommerfeld_coefficient_mJ_per_K2_per_mol_of_atoms": 2.37, "density_g_per_cm3": 13.4, "volume_Å3_per_atom": 15.36, "magnetic_order": "none", "formation_energy_with_spin_orbit_eV_per_atom": -0.18, "band_gap_with_spin_orbit_eV": 0.0, "states_at_fermi_level_with_spin_orbit_per_eV_per_atom": 0.94, "dimensions_of_bonding": 3, "is_polar": false, "nearest_neighbours_Å": {"Pd–Pd": 2.76, "Pd–Pt": 2.76, "Pd–Sb": 2.77}, "neighbours": {"Pd1": "1 Sb at 2.77 Å, 3 Pt (1 at 2.77 and 2 at 2.80 Å) and 8 Pd at 2.77 to 2.82 Å [cuboctahedron]", "Pd2": "8 Pd (1 at 2.76, 3 at 2.78 and 4 at 2.81 Å), 3 Pt (2 at 2.78 and 1 at 2.81 Å) and 1 Sb at 2.79 Å [cuboctahedron]", "Pd3": "7 Pd at 2.76 to 2.80 Å, 3 Pt (1 at 2.76 and 2 at 2.82 Å) and 2 Sb at 2.82 Å [cuboctahedron]", "Pd4": "1 Pt at 2.77 Å, 9 Pd at 2.77 to 2.82 Å and 2 Sb at 2.78 Å [cuboctahedron]", "Pt": "10 Pd at 2.76 to 2.82 Å and 2 Pt at 2.76 Å [cuboctahedron]", "Sb": "12 Pd at 2.77 to 2.82 Å [cuboctahedron]"}, "shortest_distances_of_other_pairs_Å": {"Sb–Sb": 3.98, "Pt–Sb": 4.0}, "lowest_mixture_of_other_formulas": [{"formula": "Pd13Sb2", "space_group": "P-1", "share_of_atoms": 0.455, "formation_energy_eV_per_atom": -0.256, "structure_is_by_analogy": true}, {"formula": "PdPt", "space_group": "R-3m", "share_of_atoms": 0.364, "formation_energy_eV_per_atom": -0.04, "structure_is_from": "the Materials Project"}, {"formula": "Pd5Sb", "space_group": "C2/m", "share_of_atoms": 0.182, "formation_energy_eV_per_atom": -0.315, "structure_is_by_analogy": true}], "energy_above_that_mixture_meV_per_atom": 7}, "structure": {"cell": {"a": 14.234, "b": 3.981, "c": 6.149, "beta": 104.15}, "sites": [["Pd", "4i", 0.0911, 0, 0.4521], ["Pd", "4i", 0.1823, 0, 0.9074], ["Pd", "4i", 0.363, 0, 0.8189], ["Pd", "4i", 0.4541, 0, 0.2727], ["Pt", "4i", 0.2736, 0, 0.3669], ["Sb", "2a", 0, 0, 0]], "relaxed_in": "r²SCAN", "before_relaxation": {"source": "a guess, made by putting other elements into another crystal's structure, and relaxing or resizing it with learned potentials", "space_group": "C2/m", "cell": {"a": 14.22, "b": 3.985, "c": 6.161, "beta": 104.42}, "sites": [["Pd", "4i", 0.0916, 0, 0.4531], ["Pd", "4i", 0.1823, 0, 0.9099], ["Pd", "4i", 0.3628, 0, 0.8149], ["Pd", "4i", 0.4538, 0, 0.2697], ["Pt", "4i", 0.2739, 0, 0.3667], ["Sb", "2a", 0, 0, 0]]}}, "notes_on_the_results": {"notes": ["The relaxed crystal is itself among the listed phases, one built by analogy with a form of Pd₈Si₂Sb.", "No lower state came from starting with parallel or opposed spins."]}, "run_times": {"relaxation_and_ground_state": ["The learned potential PET-MAD, first guess at the structure, which DFT may not use (11 atoms): 12 s on 4 vCPUs (AMD EPYC).", "r²SCAN single point, 4 runs (11 atoms): from 13 s (200 k-points, light settings) to 23 s (72 k-points, spin-polarised) on 4 vCPUs (AMD EPYC), summing to 67 s.", "r²SCAN single point, 18 runs: from 10 s (11 atoms, 200 k-points, spin-polarised, light settings) to 44 s (22 atoms, 120 k-points, spin-polarised, light settings) on 16 vCPUs (AMD EPYC), summing to 5.5 min.", "r²SCAN relaxation (11 atoms, 225 k-points, 5 steps): 13 s on 16 vCPUs (AMD EPYC).", "r²SCAN single point with band energies (11 atoms, 280 k-points, bands at 398 k-points): 20 s on 16 vCPUs (AMD EPYC).", "r²SCAN single point with density of states (11 atoms, 135 k-points, 1,080-point k-mesh for the density of states): 12 s on 16 vCPUs (AMD EPYC).", "r²SCAN+SOC single point with density of states (11 atoms, 135 k-points, 1,080-point k-mesh for the density of states): 56 s on 16 vCPUs (AMD EPYC).", "Together these used 2.0 vCPU-hours."]}}